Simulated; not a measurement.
{"material": "amorphous SiO₂/largely crystalline HfO₂ with an oxide layer of 75% Ra and 25% Y", "family": "dipole layers between amorphous silica and largely crystalline hafnia", "design": {"dopant": "Ra", "codopant": "Y", "share": 25}, "added_cations_1e14_per_cm2": {"Ra": 5.44, "Y": 1.81}, "method": "Learned potentials made this structure. NEP89 quenched the two films, and PET-MAD relaxed them, and then, with every mass set to 25 u, melted the middle of the stack at 5000 K, held it at 3200 K for 4.5 ps, cooled it to 1400 K in 9 ps and then to 100 K, and relaxed it. r²SCAN at 500 eV (PAW, Γ point, dipole correction) then relaxed it for up to 12 steps, towards 0.12 eV/Å. Atoms tagged 0 stayed where the potentials put them, and those tagged 2 moved as one body. The undoped stacks' and crystalline oxides' values were calculated beforehand in the DFT code, with the same PAW files. A threshold shift is the vacuum step of a blank, which is the same stack with a layer of HfO₂, less this stack's.", "check_against_measurements": "This method missed its check: for six elements, differences between mean shifts were 0.32 V off, where 0.25 was allowed and predicting no change gives 0.44. That supports a large change's direction, and not its size. The other quantities are unchecked. No measured shift was compared for Ra. Measured with Y alone, in other stacks: −0.14 V for 0.1 nm of its oxide, and −0.22 V for 0.7 nm (Zheng et al., IEEE Transactions on Electron Devices, 2022).", "limits": "There is no silicon channel, gate metal or fixed charge, and the layer was put at the interface by hand. The potentials have no explicit long-range electrostatics. PET-MAD's energies favour large dipoles more than r²SCAN's do, so it probably exaggerates differences between layers. The slab's free faces can set its gap. The melt's height is fixed by an assumed volume for each oxide, which the added thickness mostly repeats.", "note": "This is one small glass. Its step scatters from glass to glass by 0.6 to 1.2 V, depending on the layer, so only the mean of many is a prediction. A state's shares are as the DFT code divides it among the atoms, and another division would give other shares.", "zero_of_the_shifts": "The blank only adds HfO₂ to HfO₂, which should shift nothing, yet its vacuum step lies 0.26 ± 0.05 V from that of the stack with no layer, for an unknown cause. So the zero of these shifts is unsure by about that much, and those from the blank were mostly more negative than the measured ones.", "threshold_shift_of_all_cells_V": {"mean": -0.952, "standard_error": 0.089, "cells": 128, "mean_from_the_stack_with_no_layer": -0.687}, "r2SCAN": {"vacuum_step_hafnia_less_silica_eV": -1.696, "slab_gap_eV": 3.63, "highest_filled_state_shares": {"Si": 0.0, "O": 0.9, "Hf": 0.05, "Ra": 0.05, "Y": 0.0}, "lowest_empty_state_shares": {"Si": 0.01, "O": 0.52, "Hf": 0.03, "Ra": 0.42, "Y": 0.01}, "threshold_shift_V": 0.303, "largest_force_left_eV_per_angstrom": 0.517, "dopants": {"Ra": {"effective_coordination_number": 5.08, "oxygen_bond_angstrom": 2.787, "share_of_its_oxygens_on_Si": 0.43, "share_of_its_oxygens_on_Hf": 0.57}, "Y": {"effective_coordination_number": 4.73, "oxygen_bond_angstrom": 2.205, "share_of_its_oxygens_on_Si": 0.33, "share_of_its_oxygens_on_Hf": 0.56}}, "Si_O_Si_bridges": 44, "oxygens_on_one_Si": 8, "O_O_bonds": 0}, "structure_from_the_learned_potentials": {"cell_angstrom": [10.5, 10.5, 30.0], "elements": "Si O O O O O O O O O Si Si O Si O O O O O Si O O Si Si Si O O Si O O O O O Si Si Si Si O O O Si O Si O O Si O Si O O O O O O O Si Si O O Si O Si Si O O Si O O O O O Si Hf Hf O Hf Hf O O O Hf O Hf O O O O O O O O O O O Hf Hf O O O O O O O O O O O Hf O O O Hf O Hf Hf O Hf O O Hf O Hf Hf O O Hf O O Hf O O Hf Hf O Hf O O O Hf O Hf O O Hf Ra Ra O Y Ra Ra Ra O O O Ra Y O O O O O", "tags": "01001000000011111010000110011010001111010101011010101011001001100001111011121212221222222221112211222112122112121211121212221112211121211112122111111111111111111", "positions_angstrom": [[1.001, 0.464, 6.305], [0.72, 9.234, 9.995], [0.733, 9.462, 5.678], [10.414, 1.648, 5.964], [4.347, 7.84, 12.011], [9.079, 9.995, 8.642], [3.467, 5.588, 7.517], [7.79, 6.24, 5.317], [2.524, 7.428, 5.692], [0.857, 7.606, 7.63], [3.625, 1.691, 6.769], [9.263, 5.832, 5.9], [6.496, 2.105, 12.663], [5.374, 8.524, 13.091], [5.092, 3.909, 11.236], [7.481, 4.488, 12.13], [8.646, 6.846, 11.409], [1.061, 4.887, 7.867], [2.182, 3.035, 14.557], [0.24, 6.236, 8.26], [2.949, 3.075, 7.255], [9.174, 3.035, 7.996], [0.988, 7.881, 6.027], [8.736, 5.24, 11.304], [3.815, 3.04, 10.703], [4.939, 6.402, 5.369], [7.831, 2.153, 5.939], [2.726, 1.989, 13.444], [0.376, 6.543, 9.844], [4.55, 7.909, 7.449], [4.544, 1.668, 10.242], [6.599, 3.22, 7.996], [0.977, 0.293, 7.911], [2.572, 4.368, 8.13], [6.555, 3.299, 11.555], [0.04, 10.498, 9.207], [1.253, 7.804, 10.456], [7.488, 9.084, 10.509], [10.41, 6.859, 5.307], [6.874, 7.998, 12.834], [3.802, 6.824, 6.484], [7.392, 2.569, 10.331], [9.294, 2.764, 6.373], [8.41, 4.755, 9.747], [5.089, 1.95, 6.101], [8.085, 8.318, 11.812], [2.957, 3.951, 9.67], [7.906, 3.385, 8.974], [1.802, 0.692, 13.322], [3.947, 0.714, 8.002], [5.364, 10.126, 12.667], [9.305, 6.053, 7.524], [10.423, 1.21, 10.204], [6.349, 5.993, 7.479], [2.833, 2.777, 11.988], [5.68, 0.954, 13.488], [7.565, 9.588, 8.973], [6.233, 4.165, 5.542], [2.79, 7.502, 9.984], [6.339, 5.727, 5.872], [6.504, 0.295, 8.747], [4.92, 0.426, 9.232], [4.26, 8.029, 10.401], [2.498, 0.951, 5.857], [7.126, 8.416, 7.954], [6.422, 2.822, 6.41], [9.533, 4.225, 5.647], [10.058, 4.643, 12.001], [5.457, 7.15, 9.729], [4.268, 1.646, 13.942], [4.471, 9.571, 9.972], [5.906, 7.376, 8.184], [2.008, 3.012, 20.553], [8.685, 3.049, 20.451], [9.709, 0.509, 14.779], [8.841, 7.067, 24.264], [5.279, 8.248, 20.418], [1.837, 8.321, 22.68], [3.545, 9.533, 21.004], [1.84, 0.346, 22.874], [3.59, 9.733, 23.163], [5.34, 8.321, 22.682], [8.129, 10.31, 15.693], [0.093, 5.917, 24.688], [3.59, 3.11, 24.635], [8.84, 5.594, 22.878], [0.09, 8.357, 24.636], [5.338, 3.07, 22.678], [7.086, 3.109, 24.634], [7.089, 8.359, 24.639], [3.591, 0.67, 24.688], [1.688, 6.634, 19.2], [3.549, 4.339, 20.998], [8.327, 8.393, 16.062], [3.59, 4.482, 23.163], [0.09, 9.732, 23.166], [6.527, 0.621, 14.799], [3.237, 0.99, 17.365], [0.091, 3.108, 24.633], [7.089, 0.67, 24.693], [1.84, 3.072, 22.678], [3.48, 5.577, 16.951], [0.126, 3.929, 20.906], [3.591, 5.919, 24.691], [3.722, 6.967, 20.768], [8.839, 8.321, 22.682], [5.342, 0.346, 22.874], [0.06, 10.303, 19.279], [1.922, 4.02, 18.816], [5.339, 5.596, 22.875], [0.056, 10.14, 17.312], [7.09, 9.732, 23.168], [6.776, 2.02, 19.913], [1.842, 7.066, 24.262], [5.372, 3.34, 20.544], [7.142, 4.265, 21.06], [7.278, 0.206, 19.238], [8.839, 0.345, 22.879], [5.326, 9.968, 19.049], [5.341, 1.817, 24.262], [6.901, 7.063, 20.297], [8.84, 1.817, 24.263], [5.34, 7.067, 24.264], [7.088, 5.92, 24.688], [3.865, 1.927, 20.279], [3.403, 0.317, 19.201], [4.838, 7.324, 18.565], [0.091, 0.669, 24.689], [1.841, 1.818, 24.262], [9.584, 6.483, 19.935], [0.12, 9.112, 20.966], [2.054, 8.06, 20.614], [7.089, 4.483, 23.163], [1.427, 1.288, 19.658], [0.091, 4.482, 23.163], [8.746, 9.123, 19.009], [5.187, 4.352, 18.828], [7.069, 9.556, 21.027], [8.616, 7.987, 20.674], [1.843, 5.596, 22.872], [0.161, 5.205, 18.892], [3.586, 8.36, 24.634], [8.839, 3.071, 22.68], [3.588, 5.694, 18.899], [1.656, 5.587, 13.347], [9.626, 1.983, 12.296], [1.119, 8.004, 15.02], [0.569, 9.387, 13.439], [3.474, 8.399, 16.439], [0.622, 2.063, 16.536], [7.208, 6.215, 17.806], [9.093, 3.866, 18.719], [9.155, 1.134, 19.902], [10.174, 5.889, 17.127], [4.491, 3.028, 16.469], [10.315, 7.994, 16.701], [1.967, 9.302, 19.0], [9.142, 9.277, 12.54], [4.935, 8.204, 14.566], [7.671, 0.714, 17.356], [1.212, 7.78, 12.066]]}, "structure_after_r2SCAN": {"cell_angstrom": [10.5, 10.5, 30.0], "elements": "Si O O O O O O O O O Si Si O Si O O O O O Si O O Si Si Si O O Si O O O O O Si Si Si Si O O O Si O Si O O Si O Si O O O O O O O Si Si O O Si O Si Si O O Si O O O O O Si Hf Hf O Hf Hf O O O Hf O Hf O O O O O O O O O O O Hf Hf O O O O O O O O O O O Hf O O O Hf O Hf Hf O Hf O O Hf O Hf Hf O O Hf O O Hf O O Hf Hf O Hf O O O Hf O Hf O O Hf Ra Ra O Y Ra Ra Ra O O O Ra Y O O O O O", "tags": "01001000000011111010000110011010001111010101011010101011001001100001111011121212221222222221112211222112122112121211121212221112211121211112122111111111111111111", "positions_angstrom": [[1.001, 0.464, 6.305], [0.734, 9.19, 9.959], [0.733, 9.462, 5.678], [10.414, 1.648, 5.964], [4.431, 7.939, 12.043], [9.079, 9.995, 8.642], [3.467, 5.588, 7.517], [7.79, 6.24, 5.317], [2.524, 7.428, 5.692], [0.857, 7.606, 7.63], [3.625, 1.691, 6.769], [9.263, 5.832, 5.9], [6.464, 2.235, 12.707], [5.465, 8.685, 13.077], [5.048, 3.925, 11.182], [7.386, 4.595, 12.102], [8.657, 6.834, 11.388], [1.061, 4.887, 7.867], [1.983, 2.856, 14.558], [0.24, 6.236, 8.26], [2.949, 3.075, 7.255], [9.174, 3.035, 7.996], [0.988, 7.881, 6.027], [8.7, 5.222, 11.285], [3.772, 3.023, 10.708], [4.939, 6.402, 5.369], [7.831, 2.153, 5.939], [2.628, 1.91, 13.418], [0.39, 6.52, 9.838], [4.55, 7.909, 7.449], [4.508, 1.652, 10.259], [6.599, 3.22, 7.996], [0.977, 0.293, 7.911], [2.572, 4.368, 8.13], [6.522, 3.362, 11.54], [0.05, 10.474, 9.21], [1.278, 7.771, 10.448], [7.481, 9.064, 10.5], [10.41, 6.859, 5.307], [6.96, 8.076, 12.895], [3.802, 6.824, 6.484], [7.384, 2.598, 10.347], [9.294, 2.764, 6.373], [8.38, 4.777, 9.716], [5.089, 1.95, 6.101], [8.134, 8.313, 11.788], [2.922, 3.938, 9.668], [7.906, 3.385, 8.974], [1.719, 0.612, 13.198], [3.947, 0.714, 8.002], [5.573, 10.246, 12.539], [9.305, 6.053, 7.524], [10.437, 1.185, 10.202], [6.349, 5.993, 7.479], [2.798, 2.797, 12.008], [5.679, 1.032, 13.481], [7.565, 9.588, 8.973], [6.233, 4.165, 5.542], [2.829, 7.494, 10.002], [6.339, 5.727, 5.872], [6.504, 0.295, 8.747], [4.918, 0.433, 9.236], [4.287, 8.039, 10.425], [2.498, 0.951, 5.857], [7.126, 8.416, 7.954], [6.422, 2.822, 6.41], [9.533, 4.225, 5.647], [9.969, 4.544, 11.988], [5.468, 7.15, 9.733], [4.188, 1.578, 13.885], [4.477, 9.568, 9.951], [5.906, 7.376, 8.184], [2.868, 2.594, 20.499], [9.545, 2.629, 20.425], [9.65, -0.08, 14.935], [9.702, 6.562, 24.249], [6.172, 7.715, 20.394], [2.698, 7.817, 22.665], [4.392, 8.978, 21.033], [2.701, -0.158, 22.859], [4.45, 9.229, 23.148], [6.2, 7.817, 22.667], [7.902, 9.874, 15.547], [0.954, 5.413, 24.672], [4.45, 2.606, 24.62], [9.701, 5.09, 22.863], [0.951, 7.852, 24.621], [6.199, 2.566, 22.663], [7.947, 2.605, 24.619], [7.95, 7.855, 24.624], [4.452, 0.166, 24.673], [2.653, 6.235, 19.0], [4.414, 3.873, 21.0], [8.299, 8.03, 16.139], [4.451, 3.978, 23.148], [0.951, 9.227, 23.151], [6.537, 0.798, 14.829], [4.205, 0.166, 17.403], [0.951, 2.604, 24.618], [7.95, 0.165, 24.678], [2.701, 2.567, 22.663], [4.374, 5.193, 16.918], [0.966, 3.464, 20.911], [4.451, 5.415, 24.676], [4.553, 6.476, 20.761], [9.7, 7.817, 22.667], [6.203, -0.159, 22.859], [1.023, 9.921, 19.281], [2.661, 3.636, 18.787], [6.2, 5.092, 22.86], [1.024, 9.84, 17.315], [7.95, 9.228, 23.153], [7.669, 1.523, 20.002], [2.702, 6.562, 24.247], [6.23, 2.887, 20.49], [8.0, 3.816, 21.047], [8.147, -0.257, 19.25], [9.7, -0.159, 22.864], [6.242, 9.468, 19.196], [6.201, 1.312, 24.247], [7.915, 6.61, 20.118], [9.7, 1.313, 24.248], [6.2, 6.562, 24.249], [7.949, 5.416, 24.673], [4.74, 1.521, 20.188], [4.307, -0.205, 19.267], [5.681, 6.89, 18.585], [0.951, 0.165, 24.674], [2.702, 1.314, 24.246], [11.082, 6.219, 20.546], [0.973, 8.832, 21.024], [2.838, 7.512, 20.609], [7.949, 3.978, 23.148], [2.358, 0.846, 19.718], [0.952, 3.978, 23.148], [9.702, 8.693, 18.945], [6.001, 3.834, 18.764], [8.03, 9.064, 21.027], [9.568, 7.538, 20.628], [2.703, 5.092, 22.856], [0.983, 4.983, 19.02], [4.447, 7.856, 24.618], [9.7, 2.567, 22.664], [4.462, 5.26, 18.843], [1.594, 5.42, 13.242], [9.528, 1.787, 12.317], [1.114, 7.72, 14.947], [0.64, 9.221, 13.477], [3.631, 7.934, 16.501], [0.333, 1.761, 16.565], [7.749, 5.662, 17.532], [9.933, 3.569, 18.728], [10.049, 0.792, 19.66], [10.587, 6.013, 17.565], [4.676, 2.54, 16.483], [10.415, 8.017, 16.719], [2.814, 8.823, 19.073], [9.232, 9.273, 12.442], [5.07, 8.657, 14.6], [8.171, 0.225, 17.3], [1.237, 7.695, 12.04]]}, "run_times": ["melt and quench of 2 cells with the learned potential PET-MAD, 64 runs (161 atoms): 4,298 to 8,013 s each on 4 vCPUs (AMD EPYC).", "r²SCAN relaxation, 128 runs (161 atoms): 317 to 2,439 s each on 16 vCPUs (AMD EPYC, Intel Xeon).", "HSE06 single point, 4 runs (161 atoms): 705 to 939 s each on 16 vCPUs (AMD EPYC, Intel Xeon)."]}